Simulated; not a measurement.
{"material": "amorphous Ta₀.₆Si₀.₄O₁.₆₇N₀.₄₂ on GaN", "family": "amorphous insulators on GaN and silicon carbide", "design": {"channel": "GaN", "host": "Ta", "guest": "Si", "share": 0.4, "nitrogen": 0.2}, "what": "one cell of amorphous Ta₀.₆Si₀.₄O₁.₆₇N₀.₄₂", "formula": "Ta21N15O58Si14", "method": "Quenched from the melt with the learned potential PET-MAD, which also gave the vibrations, and relaxed with its cell in r²SCAN (our DFT code). The gap with vibrations is from one snapshot, so its difference from the gap at rest is noisy. A gap is at Γ. It passes over one filled level for every 20 anions, and up to as many empty ones that are spread over fewer than ten atoms. The optical permittivity is from r²SCAN in VASP.", "check_against_measurements": {"summary": "Barriers for holes were compared with 18 photoemission values from three groups, mostly of simple oxides on GaN. A change of insulator within one group's values was 0.63 eV off, against 1.03 eV for predicting no change, but among the metal oxides alone it was hardly better than predicting no change. Barriers for electrons failed the same check (1.6 eV off, no better than no change), and oxynitrides, the interface's own dipole and the other properties are unchecked.", "properties": {"barrier for holes": {"bar": "missed, with an error in a change of 0.63 eV, where 0.5 was allowed and predicting no change gives 1.03", "least_change_taken_as_resolved": "0.65 eV"}}, "failed": {"barrier for electrons": "an error in a change of 1.63 eV, against a bar of 0.50 and 1.60 for predicting no change"}}, "caveats": ["The hybrid's gaps of these glasses can miss those of real films by about 2 eV either way. Silica's is 9.9 eV against a measured 8.9 (Afanas'ev and Stesmans, 2000), and MgO's barriers on GaN are 2.3 eV for holes and 0.1 for electrons, against a measured 1.2 and 2.8 (Supardan and colleagues, 2019)."], "caution": "Some of these results are doubtful; see the notes after them.", "quench_ps": 13.8, "partly_crystallised": false, "density_g_cm3": 5.655, "optical_permittivity_zz": 3.834, "gap_ev": {"r2scan": 3.16, "hse06": 4.023, "dielectric_dependent_pbe0": 4.863, "dielectric_dependent_pbe0_with_vibrations": 4.68}, "cations": {"Si": {"anions_around": 4.0, "median_bond_angstrom": 1.629}, "Ta": {"anions_around": 5.238, "median_bond_angstrom": 1.96}}, "largest_force_left_ev_angstrom": 0.038, "structure_from_learned_potential": {"lattice_angstrom": [[11.612, 0.0, 0.0], [0.0, 11.612, 0.0], [0.0, 0.0, 11.612]], "sites_fractional": [["Ta", 0.5269, 0.9449, 0.8991], ["O", 0.7151, 0.9884, 0.1445], ["N", 0.9782, 0.2932, 0.6189], ["Ta", 0.0056, 0.7493, 0.3445], ["Si", 0.9614, 0.2112, 0.9608], ["Ta", 0.7855, 0.991, 0.9834], ["O", 0.1466, 0.7682, 0.0044], ["Ta", 0.5906, 0.218, 0.0035], ["Ta", 0.8915, 0.2109, 0.5096], ["O", 0.454, 0.2946, 0.3594], ["Si", 0.1227, 0.3631, 0.0998], ["N", 0.1571, 0.7466, 0.2651], ["O", 0.8009, 0.4159, 0.7446], ["Si", 0.8603, 0.7582, 0.1379], ["Ta", 0.2055, 0.493, 0.8847], ["Si", 0.8644, 0.2917, 0.7189], ["O", 0.8745, 0.7495, 0.7624], ["O", 0.085, 0.5583, 0.9608], ["Ta", 0.6364, 0.6739, 0.9839], ["O", 0.1473, 0.2675, 0.1996], ["O", 0.305, 0.1315, 0.3102], ["O", 0.1234, 0.4288, 0.5148], ["O", 0.8708, 0.8583, 0.043], ["Ta", 0.1049, 0.9875, 0.5922], ["O", 0.1835, 0.2049, 0.4646], ["O", 0.7503, 0.6798, 0.1031], ["Si", 0.1719, 0.1031, 0.8324], ["N", 0.7098, 0.6161, 0.6293], ["O", 0.9852, 0.0664, 0.5212], ["N", 0.1479, 0.121, 0.6872], ["N", 0.644, 0.0689, 0.9231], ["O", 0.3099, 0.1601, 0.08], ["O", 0.0013, 0.6076, 0.4236], ["O", 0.475, 0.0021, 0.0493], ["Ta", 0.6553, 0.9481, 0.2831], ["O", 0.7385, 0.5503, 0.4044], ["O", 0.014, 0.9047, 0.6947], ["N", 0.4615, 0.2778, 0.9401], ["O", 0.5329, 0.2187, 0.1651], ["Si", 0.0629, 0.5516, 0.5379], ["O", 0.5814, 0.8054, 0.2839], ["O", 0.8998, 0.2481, 0.8432], ["N", 0.0731, 0.8533, 0.4461], ["O", 0.4484, 0.0891, 0.5202], ["Ta", 0.433, 0.931, 0.5862], ["O", 0.0017, 0.318, 0.0408], ["N", 0.6376, 0.829, 0.9221], ["O", 0.7553, 0.7706, 0.4694], ["O", 0.3906, 0.8404, 0.92], ["Si", 0.7243, 0.8968, 0.5203], ["O", 0.3983, 0.5496, 0.6322], ["O", 0.4133, 0.7753, 0.6267], ["Si", 0.4209, 0.5789, 0.1567], ["O", 0.8626, 0.8139, 0.2691], ["O", 0.3853, 0.8301, 0.4065], ["Ta", 0.65, 0.4346, 0.8531], ["N", 0.2767, 0.639, 0.8288], ["O", 0.2821, 0.1821, 0.8578], ["O", 0.1693, 0.6375, 0.5711], ["O", 0.408, 0.6486, 0.2802], ["N", 0.2346, 0.3671, 0.0], ["O", 0.9728, 0.6765, 0.1564], ["Si", 0.3242, 0.2516, 0.9721], ["N", 0.4483, 0.4428, 0.1698], ["O", 0.2607, 0.9589, 0.5186], ["O", 0.5513, 0.6703, 0.4563], ["O", 0.6476, 0.3758, 0.2817], ["O", 0.7947, 0.3282, 0.4446], ["Ta", 0.1363, 0.6425, 0.1147], ["Ta", 0.2402, 0.8159, 0.8799], ["Ta", 0.2933, 0.6723, 0.6687], ["Ta", 0.1179, 0.1662, 0.3189], ["N", 0.3384, 0.3066, 0.5852], ["O", 0.9664, 0.5552, 0.6384], ["Si", 0.6859, 0.6481, 0.4907], ["Ta", 0.4734, 0.4091, 0.6105], ["O", 0.9685, 0.209, 0.3541], ["Si", 0.8827, 0.8835, 0.7339], ["O", 0.7945, 0.9247, 0.6338], ["Si", 0.6951, 0.4162, 0.4049], ["O", 0.309, 0.9298, 0.2086], ["O", 0.5494, 0.5521, 0.908], ["O", 0.1204, 0.0085, 0.294], ["Si", 0.5172, 0.3435, 0.2382], ["O", 0.5881, 0.4155, 0.4961], ["O", 0.4685, 0.9722, 0.7385], ["Ta", 0.2224, 0.8792, 0.3479], ["O", 0.5249, 0.0344, 0.29], ["N", 0.6962, 0.3353, 0.9714], ["O", 0.1963, 0.9724, 0.8748], ["O", 0.11, 0.4852, 0.1663], ["O", 0.8576, 0.9669, 0.8403], ["O", 0.295, 0.6083, 0.0936], ["O", 0.5154, 0.6642, 0.0902], ["Ta", 0.8298, 0.5948, 0.7254], ["O", 0.754, 0.5838, 0.8787], ["O", 0.7871, 0.1996, 0.6425], ["O", 0.2202, 0.823, 0.7141], ["Ta", 0.3945, 0.0623, 0.1771], ["Ta", 0.1624, 0.3075, 0.627], ["Si", 0.4796, 0.7361, 0.3567], ["N", 0.1637, 0.403, 0.7554], ["N", 0.5563, 0.3686, 0.7364], ["O", 0.7475, 0.9889, 0.4149], ["O", 0.8732, 0.1214, 0.0252], ["O", 0.0726, 0.1399, 0.9225], ["O", 0.5856, 0.9048, 0.5366], ["Ta", 0.3626, 0.2032, 0.4522]]}, "structure_after_r2scan": {"lattice_angstrom": [[11.546, 0.14, -0.174], [0.14, 11.5, -0.079], [-0.174, -0.079, 11.794]], "sites_fractional": [["Ta", 0.5224, 0.9504, 0.898], ["O", 0.7238, 0.9952, 0.1481], ["N", 0.9788, 0.2825, 0.6243], ["Ta", 0.008, 0.7508, 0.3411], ["Si", 0.9555, 0.2213, 0.9528], ["Ta", 0.7915, 0.002, 0.9894], ["O", 0.1416, 0.7693, 0.0019], ["Ta", 0.5871, 0.2229, 0.0121], ["Ta", 0.8943, 0.1989, 0.5099], ["O", 0.4468, 0.3034, 0.3586], ["Si", 0.1149, 0.3654, 0.0919], ["N", 0.161, 0.7449, 0.2644], ["O", 0.8007, 0.4152, 0.7404], ["Si", 0.8563, 0.7626, 0.1367], ["Ta", 0.2105, 0.4919, 0.885], ["Si", 0.8606, 0.2866, 0.7128], ["O", 0.8718, 0.751, 0.7726], ["O", 0.0864, 0.5573, 0.951], ["Ta", 0.6331, 0.6707, 0.9786], ["O", 0.1293, 0.2667, 0.1904], ["O", 0.3045, 0.1323, 0.3081], ["O", 0.1135, 0.4259, 0.5196], ["O", 0.8706, 0.8614, 0.0439], ["Ta", 0.1111, 0.972, 0.5989], ["O", 0.185, 0.2094, 0.459], ["O", 0.7498, 0.6825, 0.0978], ["Si", 0.1671, 0.1022, 0.829], ["N", 0.7057, 0.6206, 0.6356], ["O", 0.9892, 0.0558, 0.5284], ["N", 0.1554, 0.1155, 0.6842], ["N", 0.6422, 0.0709, 0.9327], ["O", 0.3117, 0.159, 0.0878], ["O", 0.003, 0.6124, 0.4234], ["O", 0.4781, 0.9972, 0.0548], ["Ta", 0.6722, 0.9441, 0.2835], ["O", 0.7442, 0.5447, 0.4169], ["O", 0.009, 0.9003, 0.6959], ["N", 0.4553, 0.2762, 0.9445], ["O", 0.5327, 0.2182, 0.1706], ["Si", 0.0592, 0.5544, 0.5399], ["O", 0.5917, 0.8043, 0.2839], ["O", 0.8787, 0.239, 0.8387], ["N", 0.0779, 0.8535, 0.443], ["O", 0.4474, 0.0891, 0.5159], ["Ta", 0.4359, 0.9323, 0.5846], ["O", 0.9904, 0.3345, 0.0274], ["N", 0.6241, 0.8237, 0.9153], ["O", 0.7627, 0.7685, 0.4759], ["O", 0.3762, 0.8616, 0.9152], ["Si", 0.7266, 0.8968, 0.5247], ["O", 0.4048, 0.549, 0.6419], ["O", 0.4118, 0.7772, 0.6254], ["Si", 0.4252, 0.5807, 0.1529], ["O", 0.8522, 0.8186, 0.2673], ["O", 0.3933, 0.8317, 0.4045], ["Ta", 0.6544, 0.4316, 0.8501], ["N", 0.2736, 0.6436, 0.8275], ["O", 0.2878, 0.1583, 0.8686], ["O", 0.1701, 0.6343, 0.5746], ["O", 0.4181, 0.6513, 0.2746], ["N", 0.2276, 0.3608, 0.9979], ["O", 0.9737, 0.6846, 0.1589], ["Si", 0.3206, 0.2431, 0.9769], ["N", 0.4494, 0.4419, 0.1623], ["O", 0.2642, 0.9542, 0.5167], ["O", 0.5568, 0.6704, 0.4544], ["O", 0.6429, 0.3786, 0.2897], ["O", 0.8003, 0.3205, 0.4404], ["Ta", 0.1373, 0.6484, 0.1124], ["Ta", 0.2295, 0.8187, 0.877], ["Ta", 0.2961, 0.6737, 0.67], ["Ta", 0.1202, 0.1656, 0.3119], ["N", 0.3393, 0.308, 0.5843], ["O", 0.9626, 0.5628, 0.6367], ["Si", 0.6908, 0.648, 0.4968], ["Ta", 0.4779, 0.4055, 0.6127], ["O", 0.971, 0.1954, 0.3588], ["Si", 0.8806, 0.8852, 0.741], ["O", 0.7888, 0.9267, 0.6425], ["Si", 0.6975, 0.4119, 0.412], ["O", 0.3172, 0.927, 0.2134], ["O", 0.5479, 0.5506, 0.897], ["O", 0.1227, 0.006, 0.2875], ["Si", 0.5136, 0.3455, 0.2419], ["O", 0.5958, 0.4078, 0.5052], ["O", 0.472, 0.9758, 0.7356], ["Ta", 0.2284, 0.8791, 0.3461], ["O", 0.5376, 0.0322, 0.2913], ["N", 0.6914, 0.3389, 0.9753], ["O", 0.1622, 0.9691, 0.8723], ["O", 0.1091, 0.4905, 0.1572], ["O", 0.8566, 0.9705, 0.847], ["O", 0.2958, 0.6117, 0.0924], ["O", 0.5146, 0.6625, 0.083], ["Ta", 0.8298, 0.5965, 0.729], ["O", 0.7554, 0.5814, 0.8793], ["O", 0.7832, 0.1976, 0.6322], ["O", 0.2171, 0.8302, 0.7092], ["Ta", 0.4031, 0.0582, 0.1809], ["Ta", 0.1631, 0.3046, 0.6269], ["Si", 0.4894, 0.7391, 0.353], ["N", 0.1701, 0.4002, 0.7552], ["N", 0.5576, 0.3564, 0.739], ["O", 0.7527, 0.9893, 0.4232], ["O", 0.8838, 0.1294, 0.0281], ["O", 0.0732, 0.164, 0.9097], ["O", 0.5876, 0.902, 0.5356], ["Ta", 0.3611, 0.2076, 0.4492]]}, "notes_on_the_results": {"known_limit": "Against 12 measured cases on GaN and SiC, ten of this method's conduction edges were within about 0.8 eV, as often high as low. MgO's was about 3 eV too low, and that of an oxide of Al and Ti 1.5 eV too high. So a change in the barrier for electrons between insulators was no better than predicting none. "}, "run_times": ["r²SCAN and HSE06 on the channel's crystal in our DFT code (4 atoms): 11 s on 16 vCPUs (Intel Xeon).", "melt, quench and vibrations of the glass with PET-MAD, 6 runs (108 atoms): 2,332 to 2,418 s each on 4 vCPUs (AMD EPYC).", "r²SCAN relaxation of the glass in our DFT code, 6 runs (108 atoms): 131 to 541 s each on 16 vCPUs (AMD EPYC).", "levels of the glass in our DFT code, once with HSE06 and twice with dielectric-dependent PBE0, 6 runs (108 atoms): 228 to 538 s each on 16 vCPUs (AMD EPYC, Intel Xeon).", "melt and quench of the insulator on the channel with PET-MAD, 10 runs (284 atoms): 704 to 1,969 s each on 16 vCPUs (AMD EPYC, Intel Xeon).", "r²SCAN relaxation of the stack in our DFT code, 10 runs (374 atoms): 364 to 1,286 s each on 16 vCPUs (AMD EPYC, Intel Xeon)."]}